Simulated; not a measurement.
{"material": "amorphous SiO₂/largely crystalline HfO₂ with an oxide layer of 75% Be and 25% Mg", "family": "dipole layers between amorphous silica and largely crystalline hafnia", "design": {"dopant": "Be", "codopant": "Mg", "share": 25}, "added_cations_1e14_per_cm2": {"Be": 5.44, "Mg": 1.81}, "method": "Learned potentials made this structure. NEP89 quenched the two films, and PET-MAD relaxed them, and then, with every mass set to 25 u, melted the middle of the stack at 5000 K, held it at 3200 K for 4.5 ps, cooled it to 1400 K in 9 ps and then to 100 K, and relaxed it. r²SCAN at 500 eV (PAW, Γ point, dipole correction) then relaxed it for up to 12 steps, towards 0.12 eV/Å. Atoms tagged 0 stayed where the potentials put them, and those tagged 2 moved as one body. The undoped stacks' and crystalline oxides' values were calculated beforehand in the DFT code, with the same PAW files. A threshold shift is the vacuum step of a blank, which is the same stack with a layer of HfO₂, less this stack's.", "check_against_measurements": "This method missed its check: for six elements, differences between mean shifts were 0.32 V off, where 0.25 was allowed and predicting no change gives 0.44. That supports a large change's direction, and not its size. The other quantities are unchecked. No measured shift was compared for Be.", "limits": "There is no silicon channel, gate metal or fixed charge, and the layer was put at the interface by hand. The potentials have no explicit long-range electrostatics. PET-MAD's energies favour large dipoles more than r²SCAN's do, so it probably exaggerates differences between layers. The slab's free faces can set its gap. The melt's height is fixed by an assumed volume for each oxide, which the added thickness mostly repeats.", "note": "This is one small glass. Its step scatters from glass to glass by 0.6 to 1.2 V, depending on the layer, so only the mean of many is a prediction. A state's shares are as the DFT code divides it among the atoms, and another division would give other shares.", "zero_of_the_shifts": "The blank only adds HfO₂ to HfO₂, which should shift nothing, yet its vacuum step lies 0.26 ± 0.05 V from that of the stack with no layer, for an unknown cause. So the zero of these shifts is unsure by about that much, and those from the blank were mostly more negative than the measured ones.", "threshold_shift_of_all_cells_V": {"mean": 0.016, "standard_error": 0.08, "cells": 127, "mean_from_the_stack_with_no_layer": 0.277}, "r2SCAN": {"vacuum_step_hafnia_less_silica_eV": -2.186, "slab_gap_eV": 3.819, "highest_filled_state_shares": {"Si": 0.04, "O": 0.95, "Hf": 0.0, "Mg": 0.01, "Be": 0.0}, "lowest_empty_state_shares": {"Si": 0.0, "O": 0.39, "Hf": 0.61, "Mg": 0.0, "Be": 0.0}, "threshold_shift_V": 0.767, "largest_force_left_eV_per_angstrom": 0.119, "dopants": {"Be": {"effective_coordination_number": 3.31, "oxygen_bond_angstrom": 1.587, "share_of_its_oxygens_on_Si": 0.5, "share_of_its_oxygens_on_Hf": 0.67}, "Mg": {"effective_coordination_number": 3.52, "oxygen_bond_angstrom": 2.006, "share_of_its_oxygens_on_Si": 0.43, "share_of_its_oxygens_on_Hf": 0.57}}, "Si_O_Si_bridges": 39, "oxygens_on_one_Si": 19, "O_O_bonds": 0}, "structure_from_the_learned_potentials": {"cell_angstrom": [10.5, 10.5, 28.0], "elements": "Si O O Si Si Si Si O O Si Si O Si O O O O O O Si O O Si O O O O Si O Si O Si O O O O O O Si O O O Si O Si O Si Si O Si O Si Si O O Si O O O O O O O Si O Si O O O O O O O O O Hf Hf Hf O O O Hf O Hf O Hf O Hf Hf Hf O O O Hf O O Hf Hf O O Hf Hf O O O Hf O O Hf O O Hf O O O O O Hf Hf O O Hf O O Hf O O Hf Hf O O O O O O O O O O O Hf O O O Mg O Be Be O O O O Be Be O Mg Be O O Be", "tags": "0001100000110101011101100110010111110111010011111000110111100100101010101212122222122221221121121121212111221112112121221122122221112112112111221111111111111111", "positions_angstrom": [[0.76, 0.581, 6.048], [4.452, 4.374, 8.214], [8.65, 3.185, 6.937], [3.145, 9.31, 14.477], [10.22, 3.712, 10.476], [4.683, 7.5, 6.747], [5.706, 1.906, 6.14], [0.191, 9.733, 6.754], [2.17, 0.05, 5.395], [8.631, 1.666, 6.348], [7.589, 0.155, 12.084], [7.996, 10.26, 13.642], [9.533, 9.768, 7.897], [8.165, 3.019, 14.035], [4.379, 6.017, 6.134], [3.61, 3.644, 10.84], [1.183, 1.844, 6.973], [2.013, 8.197, 10.03], [8.977, 3.478, 11.53], [0.107, 1.075, 11.349], [5.341, 3.475, 5.876], [5.773, 9.907, 9.072], [5.576, 10.309, 16.0], [3.704, 10.429, 7.65], [3.813, 7.754, 8.103], [4.136, 1.245, 10.014], [4.668, 7.984, 10.529], [9.352, 4.511, 7.54], [2.787, 3.875, 6.237], [1.226, 1.169, 14.033], [4.206, 8.718, 5.757], [8.351, 4.217, 12.8], [10.263, 9.521, 9.332], [6.935, 6.105, 14.902], [0.129, 2.135, 10.149], [10.438, 0.015, 14.068], [7.197, 1.58, 5.597], [9.077, 0.538, 11.523], [3.278, 4.308, 9.389], [6.942, 9.366, 11.312], [8.646, 0.603, 7.59], [7.115, 3.638, 17.284], [1.56, 3.396, 7.184], [2.054, 3.38, 8.73], [6.102, 8.663, 10.06], [2.795, 4.638, 14.132], [10.109, 6.955, 12.95], [3.398, 7.448, 9.634], [3.045, 5.873, 9.764], [7.62, 7.162, 7.896], [9.89, 1.242, 5.354], [4.726, 0.668, 8.68], [6.473, 2.133, 17.543], [4.237, 2.104, 12.731], [8.622, 8.436, 7.893], [0.641, 8.866, 10.537], [6.976, 7.385, 9.428], [0.333, 2.012, 15.171], [6.278, 8.952, 15.583], [9.582, 4.357, 9.137], [0.354, 4.46, 6.905], [10.314, 7.837, 11.554], [4.675, 0.869, 5.42], [4.265, 4.461, 6.589], [1.024, 10.244, 11.309], [3.661, 10.243, 6.025], [2.631, 1.994, 14.664], [8.454, 5.859, 7.312], [9.192, 5.599, 12.995], [5.608, 1.663, 7.757], [6.643, 1.421, 12.277], [6.298, 7.531, 7.009], [1.498, 6.358, 16.608], [6.545, 1.593, 22.643], [2.266, 5.168, 18.736], [5.106, 1.592, 21.118], [8.954, 3.335, 18.469], [10.362, 5.087, 21.113], [6.219, 10.34, 20.831], [8.989, 5.086, 22.582], [3.693, 6.847, 20.638], [10.357, 1.591, 21.114], [3.677, 7.93, 13.906], [5.104, 8.593, 21.123], [3.691, 10.345, 20.635], [7.692, 10.34, 22.215], [8.951, 3.331, 20.63], [0.925, 1.953, 17.203], [7.695, 6.839, 22.216], [7.695, 3.336, 22.213], [1.018, 6.745, 13.668], [4.201, 6.282, 16.481], [3.733, 8.597, 22.595], [5.998, 2.92, 13.483], [7.041, 6.666, 17.336], [8.945, 6.841, 20.631], [2.579, 6.468, 14.87], [9.001, 10.486, 18.214], [1.293, 8.592, 22.642], [0.233, 3.818, 17.573], [2.442, 6.841, 22.22], [3.444, 3.461, 18.544], [6.228, 3.34, 20.822], [2.495, 1.603, 18.438], [5.015, 10.148, 17.502], [3.604, 6.734, 18.467], [0.978, 3.339, 20.822], [6.55, 5.087, 22.643], [8.919, 1.181, 15.073], [4.954, 8.264, 19.054], [2.548, 3.637, 16.684], [2.444, 3.339, 22.217], [5.06, 3.649, 15.184], [0.51, 10.398, 17.276], [0.971, 6.841, 20.829], [9.195, 5.248, 18.908], [0.969, 10.342, 20.829], [8.534, 7.137, 18.591], [2.44, 10.342, 22.219], [8.985, 8.591, 22.586], [2.367, 8.396, 18.43], [5.935, 5.239, 16.322], [3.735, 1.592, 22.592], [3.7, 3.338, 20.634], [7.833, 7.74, 15.59], [6.22, 6.842, 20.832], [1.298, 5.089, 22.643], [10.356, 8.592, 21.115], [5.111, 5.089, 21.119], [6.744, 4.436, 12.553], [9.152, 1.885, 16.907], [10.056, 8.604, 18.932], [8.941, 10.342, 20.629], [4.862, 5.056, 18.88], [7.476, 1.46, 18.63], [6.545, 8.59, 22.646], [5.054, 2.278, 18.256], [7.49, 9.03, 18.488], [1.292, 1.595, 22.644], [10.188, 1.662, 19.032], [0.834, 8.379, 17.175], [9.198, 7.976, 13.924], [3.738, 5.09, 22.588], [8.985, 1.586, 22.588], [2.228, 3.917, 12.345], [9.478, 7.419, 16.781], [3.17, 3.477, 15.178], [4.095, 2.202, 11.14], [2.425, 10.464, 13.545], [0.895, 1.921, 12.59], [0.855, 4.542, 11.196], [2.16, 8.841, 15.662], [9.366, 9.488, 13.708], [1.426, 4.906, 17.369], [4.368, 10.469, 14.87], [3.26, 10.208, 18.661], [5.96, 9.112, 18.313], [6.434, 1.26, 16.055], [8.634, 9.989, 16.206], [3.606, 1.151, 13.796]]}, "structure_after_r2SCAN": {"cell_angstrom": [10.5, 10.5, 28.0], "elements": "Si O O Si Si Si Si O O Si Si O Si O O O O O O Si O O Si O O O O Si O Si O Si O O O O O O Si O O O Si O Si O Si Si O Si O Si Si O O Si O O O O O O O Si O Si O O O O O O O O O Hf Hf Hf O O O Hf O Hf O Hf O Hf Hf Hf O O O Hf O O Hf Hf O O Hf Hf O O O Hf O O Hf O O Hf O O O O O Hf Hf O O Hf O O Hf O O Hf Hf O O O O O O O O O O O Hf O O O Mg O Be Be O O O O Be Be O Mg Be O O Be", "tags": "0001100000110101011101100110010111110111010011111000110111100100101010101212122222122221221121121121212111221112112121221122122221112112112111221111111111111111", "positions_angstrom": [[0.76, 0.581, 6.048], [4.452, 4.374, 8.214], [8.65, 3.185, 6.937], [3.1, 9.337, 14.304], [10.188, 3.672, 10.455], [4.683, 7.5, 6.747], [5.706, 1.906, 6.14], [0.191, 9.733, 6.754], [2.17, 0.05, 5.395], [8.631, 1.666, 6.348], [7.539, 0.122, 12.056], [7.988, 10.203, 13.592], [9.533, 9.768, 7.897], [8.105, 3.036, 13.967], [4.379, 6.017, 6.134], [3.61, 3.663, 10.808], [1.183, 1.844, 6.973], [2.009, 8.208, 10.012], [8.912, 3.44, 11.465], [0.052, 1.044, 11.29], [5.341, 3.475, 5.876], [5.762, 9.901, 9.077], [5.515, 10.358, 15.856], [3.704, 10.429, 7.65], [3.813, 7.754, 8.103], [4.121, 1.241, 10.008], [4.651, 7.962, 10.523], [9.352, 4.511, 7.54], [2.787, 3.875, 6.237], [1.18, 1.187, 13.942], [4.206, 8.718, 5.757], [8.268, 4.195, 12.71], [10.258, 9.542, 9.319], [6.826, 6.13, 14.776], [0.087, 2.102, 10.087], [10.43, 0.001, 14.02], [7.197, 1.58, 5.597], [9.005, 0.557, 11.477], [3.271, 4.322, 9.364], [6.919, 9.323, 11.304], [8.646, 0.603, 7.59], [7.045, 3.701, 17.126], [1.56, 3.396, 7.184], [2.054, 3.38, 8.73], [6.081, 8.641, 10.046], [2.784, 4.679, 14.03], [10.047, 6.91, 12.831], [3.385, 7.445, 9.622], [3.005, 5.877, 9.749], [7.62, 7.162, 7.896], [9.89, 1.242, 5.354], [4.726, 0.668, 8.68], [6.388, 2.2, 17.376], [4.166, 2.143, 12.69], [8.622, 8.436, 7.893], [0.616, 8.835, 10.496], [6.969, 7.376, 9.422], [0.246, 2.077, 15.015], [6.207, 8.984, 15.487], [9.582, 4.357, 9.137], [0.354, 4.46, 6.905], [10.26, 7.765, 11.432], [4.675, 0.869, 5.42], [4.265, 4.461, 6.589], [0.937, 10.191, 11.324], [3.661, 10.243, 6.025], [2.571, 2.0, 14.633], [8.454, 5.859, 7.312], [9.093, 5.584, 12.907], [5.608, 1.663, 7.757], [6.568, 1.359, 12.32], [6.298, 7.531, 7.009], [1.445, 6.449, 16.479], [6.444, 1.698, 22.461], [2.169, 5.251, 18.599], [5.005, 1.697, 20.935], [8.878, 3.431, 18.283], [10.261, 5.192, 20.931], [6.118, 10.446, 20.648], [8.888, 5.191, 22.399], [3.592, 6.952, 20.456], [10.256, 1.696, 20.932], [3.6, 7.956, 13.713], [5.003, 8.698, 20.941], [3.59, 10.45, 20.453], [7.591, 10.445, 22.033], [8.85, 3.437, 20.448], [0.85, 2.048, 17.032], [7.594, 6.944, 22.033], [7.594, 3.442, 22.031], [0.952, 6.702, 13.554], [4.125, 6.398, 16.322], [3.632, 8.702, 22.413], [5.922, 2.907, 13.461], [6.966, 6.731, 17.191], [8.844, 6.947, 20.448], [2.533, 6.509, 14.736], [8.919, 10.568, 18.067], [1.192, 8.697, 22.46], [0.14, 3.915, 17.392], [2.341, 6.947, 22.038], [3.36, 3.56, 18.377], [6.127, 3.445, 20.64], [2.414, 1.713, 18.284], [4.947, 10.252, 17.357], [3.472, 6.84, 18.285], [0.877, 3.444, 20.64], [6.449, 5.193, 22.461], [8.869, 1.208, 14.943], [4.851, 8.342, 18.866], [2.46, 3.754, 16.538], [2.343, 3.444, 22.034], [4.97, 3.683, 15.138], [0.471, 10.5, 17.111], [0.87, 6.946, 20.647], [9.13, 5.337, 18.754], [0.868, 10.448, 20.647], [8.461, 7.225, 18.418], [2.339, 10.448, 22.037], [8.884, 8.696, 22.403], [2.255, 8.501, 18.258], [5.836, 5.316, 16.232], [3.634, 1.697, 22.409], [3.599, 3.443, 20.452], [7.756, 7.762, 15.422], [6.119, 6.947, 20.65], [1.197, 5.194, 22.46], [10.255, 8.697, 20.933], [5.01, 5.194, 20.936], [6.654, 4.386, 12.47], [9.084, 1.944, 16.753], [9.976, 8.699, 18.75], [8.84, 10.447, 20.446], [4.784, 5.162, 18.671], [7.382, 1.52, 18.456], [6.444, 8.696, 22.463], [4.976, 2.374, 18.096], [7.397, 9.097, 18.359], [1.191, 1.7, 22.462], [10.106, 1.763, 18.861], [0.738, 8.482, 16.983], [9.18, 7.961, 13.808], [3.637, 5.195, 22.405], [8.884, 1.691, 22.406], [2.232, 3.97, 12.269], [9.405, 7.465, 16.612], [3.131, 3.523, 15.079], [4.054, 2.217, 11.106], [2.392, 10.518, 13.412], [0.837, 1.911, 12.5], [0.803, 4.514, 11.184], [2.119, 8.887, 15.497], [9.372, 9.472, 13.637], [1.348, 4.992, 17.214], [4.327, 10.488, 14.712], [3.15, 10.314, 18.481], [5.876, 9.186, 18.148], [6.359, 1.325, 15.878], [8.579, 10.02, 16.105], [3.548, 1.18, 13.732]]}, "run_times": ["melt and quench of 2 cells with the learned potential PET-MAD, 64 runs (160 atoms): 1,995 to 9,053 s each on 4 vCPUs (AMD EPYC, Intel Xeon).", "r²SCAN relaxation, 128 runs (160 atoms): 138 to 1,126 s each on 16 vCPUs (AMD EPYC, Intel Xeon).", "HSE06 single point, 4 runs (160 atoms): 583 to 738 s each on 16 vCPUs (Intel Xeon)."]}